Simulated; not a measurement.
{"formula": "NdScO3", "space_group": "Pnma", "property": "infrared spectrum", "method": {"name": "r²SCAN, from the harmonic vibrations at Γ and the Born charges", "program": "our DFT code", "known_error": "In our tests of r²SCAN on 200 measured infrared and Raman lines of 41 crystals, half of the frequencies were within 1.6% and nine in ten within 7%, soft ones worst, but no intensity was compared with a measurement; none of those tests used our PAW files with 4f in the core."}, "notes": ["By symmetry, the optical modes are 7Ag + 5B1g + 7B2g + 5B3g, seen in Raman spectra alone; 9B1u + 7B2u + 9B3u, seen in infrared spectra alone; and 8Au, seen in neither.", "Only a few kinds of bond are examined in naming a mode's motion, so it may also stretch others.", "The lines are at their harmonic, transverse frequencies. Stability away from Γ wasn't calculated. Intensities are areas, averaged over directions and for a mole of the formula as it's written. A relative one has the largest as 100, and is null where symmetry forbids the line. Brackets give the direction of the field that is absorbed. Only the main shares of the kinetic energy are given.", "The remaining notes are on the crystal's structure and ground state.", "Nd is calculated as trivalent, with its 4f electrons held in the core, so their moment and levels are left out. Its PAW file is pslibrary's, regenerated with an added f projector that was set by agreement with VASP.", "The gap in r²SCAN is usually too narrow, but the 4f levels that are left out, above all Pr's and Tb's, can really lie inside a wide gap, and make the real one narrower still."], "values": {"infrared_active_lines": 25, "strongest_line_cm-1": 334, "its_intensity_km_per_mol": 756, "total_intensity_km_per_mol": 5347, "highest_polar_longitudinal_frequency_cm-1": 663, "lines": [{"frequency_cm-1": 91, "symmetry": "Au", "relative_intensity": null, "raman_active": false, "kinetic_energy": "Nd 82%"}, {"frequency_cm-1": 105, "symmetry": "B3u (∥ a)", "relative_intensity": 1, "raman_active": false, "kinetic_energy": "Nd 82%"}, {"frequency_cm-1": 114, "symmetry": "Ag", "relative_intensity": null, "raman_active": true, "kinetic_energy": "Nd 97%"}, {"frequency_cm-1": 115, "symmetry": "B1u (∥ c)", "relative_intensity": 1, "raman_active": false, "kinetic_energy": "Nd 84%"}, {"frequency_cm-1": 117, "symmetry": "B2g", "relative_intensity": null, "raman_active": true, "kinetic_energy": "Nd 97%"}, {"frequency_cm-1": 125, "symmetry": "B3g", "relative_intensity": null, "raman_active": true, "kinetic_energy": "Nd 92%"}, {"frequency_cm-1": 130, "symmetry": "Ag", "relative_intensity": null, "raman_active": true, "kinetic_energy": "Nd 77%, O 23%"}, {"frequency_cm-1": 139, "symmetry": "B1g", "relative_intensity": null, "raman_active": true, "kinetic_energy": "Nd 77%, O 23%"}, {"frequency_cm-1": 150, "symmetry": "B2u (∥ b)", "relative_intensity": 40, "raman_active": false, "kinetic_energy": "O 65%, Nd 22%"}, {"frequency_cm-1": 158, "symmetry": "B2g", "relative_intensity": null, "raman_active": true, "kinetic_energy": "Nd 98%"}, {"frequency_cm-1": 167, "symmetry": "Au", "relative_intensity": null, "raman_active": false, "kinetic_energy": "O 52%, Sc 32%, Nd 15%"}, {"frequency_cm-1": 170, "symmetry": "B1u (∥ c)", "relative_intensity": 53, "raman_active": false, "kinetic_energy": "O 54%, Nd 30%, Sc 15%"}, {"frequency_cm-1": 191, "symmetry": "B2u (∥ b)", "relative_intensity": 1, "raman_active": false, "kinetic_energy": "Sc 76%"}, {"frequency_cm-1": 197, "symmetry": "B3u (∥ a)", "relative_intensity": 39, "raman_active": false, "kinetic_energy": "O 39%, Nd 36%, Sc 25%"}, {"frequency_cm-1": 208, "symmetry": "B1g", "relative_intensity": null, "raman_active": true, "kinetic_energy": "O 85%"}, {"frequency_cm-1": 230, "symmetry": "Au", "relative_intensity": null, "raman_active": false, "kinetic_energy": "Sc 90%"}, {"frequency_cm-1": 233, "symmetry": "Ag", "relative_intensity": null, "raman_active": true, "kinetic_energy": "O 76%, Nd 24%"}, {"frequency_cm-1": 240, "symmetry": "B3u (∥ a)", "relative_intensity": 11, "raman_active": false, "kinetic_energy": "O 49%, Sc 48%"}, {"frequency_cm-1": 253, "symmetry": "Au", "relative_intensity": null, "raman_active": false, "kinetic_energy": "O 51%, Sc 49%"}, {"frequency_cm-1": 272, "symmetry": "B2g", "relative_intensity": null, "raman_active": true, "kinetic_energy": "O 98%"}, {"frequency_cm-1": 281, "symmetry": "B1u (∥ c)", "relative_intensity": 54, "raman_active": false, "kinetic_energy": "Sc 60%, O 36%"}, {"frequency_cm-1": 284, "symmetry": "B3u (∥ a)", "relative_intensity": 36, "raman_active": false, "kinetic_energy": "O 77%, Sc 21%"}, {"frequency_cm-1": 292, "symmetry": "B1u (∥ c)", "relative_intensity": 5, "raman_active": false, "kinetic_energy": "O 57%, Sc 34%"}, {"frequency_cm-1": 295, "symmetry": "B2u (∥ b)", "relative_intensity": 64, "raman_active": false, "kinetic_energy": "Sc 73%, O 26%"}, {"frequency_cm-1": 298, "symmetry": "B3g", "relative_intensity": null, "raman_active": true, "kinetic_energy": "O 92%"}, {"frequency_cm-1": 311, "symmetry": "Ag", "relative_intensity": null, "raman_active": true, "kinetic_energy": "O 100%"}, {"frequency_cm-1": 326, "symmetry": "Au", "relative_intensity": null, "raman_active": false, "kinetic_energy": "O 65%, Sc 35%"}, {"frequency_cm-1": 329, "symmetry": "B1u (∥ c)", "relative_intensity": 18, "raman_active": false, "kinetic_energy": "O 63%, Sc 35%"}, {"frequency_cm-1": 334, "symmetry": "B3u (∥ a)", "relative_intensity": 100, "raman_active": false, "kinetic_energy": "Sc 58%, O 42%"}, {"frequency_cm-1": 335, "symmetry": "B2u (∥ b)", "relative_intensity": 39, "raman_active": false, "kinetic_energy": "O 64%, Sc 30%"}, {"frequency_cm-1": 342, "symmetry": "B2g", "relative_intensity": null, "raman_active": true, "kinetic_energy": "O 98%"}, {"frequency_cm-1": 350, "symmetry": "B3u (∥ a)", "relative_intensity": 8, "raman_active": false, "kinetic_energy": "O 52%, Sc 37%"}, {"frequency_cm-1": 363, "symmetry": "B1g", "relative_intensity": null, "raman_active": true, "kinetic_energy": "O 94%"}, {"frequency_cm-1": 368, "symmetry": "B2u (∥ b)", "relative_intensity": 44, "raman_active": false, "kinetic_energy": "Sc 80%, O 20%", "motion": "stretches Sc–O"}, {"frequency_cm-1": 368, "symmetry": "Au", "relative_intensity": null, "raman_active": false, "kinetic_energy": "Sc 76%, O 22%", "motion": "stretches Sc–O"}, {"frequency_cm-1": 375, "symmetry": "B1u (∥ c)", "relative_intensity": 75, "raman_active": false, "kinetic_energy": "Sc 58%, O 38%", "motion": "stretches Sc–O"}, {"frequency_cm-1": 386, "symmetry": "Ag", "relative_intensity": null, "raman_active": true, "kinetic_energy": "O 98%"}, {"frequency_cm-1": 401, "symmetry": "B1u (∥ c)", "relative_intensity": 21, "raman_active": false, "kinetic_energy": "Sc 57%, O 40%", "motion": "stretches Sc–O"}, {"frequency_cm-1": 425, "symmetry": "B3u (∥ a)", "relative_intensity": 20, "raman_active": false, "kinetic_energy": "O 53%, Sc 43%", "motion": "stretches Sc–O"}, {"frequency_cm-1": 434, "symmetry": "B3g", "relative_intensity": null, "raman_active": true, "kinetic_energy": "O 100%"}, {"frequency_cm-1": 438, "symmetry": "Ag", "relative_intensity": null, "raman_active": true, "kinetic_energy": "O 100%"}, {"frequency_cm-1": 441, "symmetry": "B2g", "relative_intensity": null, "raman_active": true, "kinetic_energy": "O 99%"}, {"frequency_cm-1": 450, "symmetry": "Au", "relative_intensity": null, "raman_active": false, "kinetic_energy": "O 91%", "motion": "stretches Sc–O"}, {"frequency_cm-1": 464, "symmetry": "B2u (∥ b)", "relative_intensity": 0, "raman_active": false, "kinetic_energy": "O 95%", "motion": "stretches Sc–O"}, {"frequency_cm-1": 467, "symmetry": "B1u (∥ c)", "relative_intensity": 0, "raman_active": false, "kinetic_energy": "O 93%"}, {"frequency_cm-1": 474, "symmetry": "B3g", "relative_intensity": null, "raman_active": true, "kinetic_energy": "O 100%", "motion": "stretches Sc–O"}, {"frequency_cm-1": 479, "symmetry": "B1g", "relative_intensity": null, "raman_active": true, "kinetic_energy": "O 100%", "motion": "stretches Sc–O"}, {"frequency_cm-1": 481, "symmetry": "B2u (∥ b)", "relative_intensity": 31, "raman_active": false, "kinetic_energy": "O 95%", "motion": "stretches Sc–O"}, {"frequency_cm-1": 482, "symmetry": "B3u (∥ a)", "relative_intensity": 26, "raman_active": false, "kinetic_energy": "O 96%", "motion": "stretches Sc–O"}, {"frequency_cm-1": 488, "symmetry": "Ag", "relative_intensity": null, "raman_active": true, "kinetic_energy": "O 100%", "motion": "stretches Sc–O"}, {"frequency_cm-1": 488, "symmetry": "Au", "relative_intensity": null, "raman_active": false, "kinetic_energy": "O 96%", "motion": "stretches Sc–O"}, {"frequency_cm-1": 511, "symmetry": "B2g", "relative_intensity": null, "raman_active": true, "kinetic_energy": "O 100%"}, {"frequency_cm-1": 515, "symmetry": "B1u (∥ c)", "relative_intensity": 18, "raman_active": false, "kinetic_energy": "O 95%", "motion": "stretches Sc–O"}, {"frequency_cm-1": 542, "symmetry": "B3u (∥ a)", "relative_intensity": 2, "raman_active": false, "kinetic_energy": "O 68%, Sc 32%"}, {"frequency_cm-1": 615, "symmetry": "B1g", "relative_intensity": null, "raman_active": true, "kinetic_energy": "O 98%", "motion": "stretches Sc–O"}, {"frequency_cm-1": 653, "symmetry": "B2g", "relative_intensity": null, "raman_active": true, "kinetic_energy": "O 100%", "motion": "stretches Sc–O"}, {"frequency_cm-1": 669, "symmetry": "B3g", "relative_intensity": null, "raman_active": true, "kinetic_energy": "O 100%", "motion": "stretches Sc–O"}]}, "structure": {"cell": {"a": 5.8, "b": 8.019, "c": 5.578}, "sites": [["Nd", "4c", 0.0565, 0.25, 0.4844], ["Sc", "4a", 0, 0, 0], ["O", "4c", 0.4603, 0.25, 0.6081], ["O", "8d", 0.2001, 0.5571, 0.699]], "relaxed_in": "r²SCAN", "starting_structure": "a measured one from the Crystallography Open Database"}, "measured": ["The measured highest Raman-active phonon that isn't an LO mode is 667 cm⁻¹, at room temperature, by Raman scattering, on a single crystal (Chaix-Pluchery and Kreisel, arXiv:1005.4291, 2010).", "A measured frequency includes anharmonicity, which a harmonic one leaves out, and a mode that the measurement doesn't see can lie higher."], "ground_state": {"method": "r²SCAN", "program": "our DFT code", "energy_above_hull_meV_per_atom": 0, "magnetic_order_without_4f_moments": "none"}, "notes_on_the_results": {"notes": ["The Born charges, as means over directions and each element's atoms, are 3.97 for Nd, 3.99 for Sc and −2.65 for O. A line's dipole needn't follow from the mean Born charges, since their principal values run from −3.29 to −2.00 for O."]}, "run_times": {"this_property": ["Our DFT code, r²SCAN DFPT Γ-point phonons, permittivity and Born charges with their ground state (20 atoms, 36 k-points, 144-point k-mesh for the field's response in a reduced basis): 5.2 min on 16 vCPUs (AMD EPYC)."]}}